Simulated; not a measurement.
{"step": "AlCl2I* → AlClI* + Cl*", "face": "Al₃Sc(111)", "about": "Part of a network of reactions for the thermal atomic layer deposition of Al3Sc on itself. The slab was cut from the crystal at rev-vdW-DF2's lattice (a = 4.094 Å), and is 7.3 Å thick, with its lowest 50% of atoms held and Al and Sc outermost. In rev-vdW-DF2 it had the lowest surface energy of 9 endings of 5 low-index faces that aren't polar, each in its smallest cell, at chemical potentials midway between those of the film's equilibria with its two neighbouring solids. In rev-vdW-DF2's tests of this slab with Cl, CO and an adatom, a finer k-mesh than the energies' moved an energy of adsorption by up to 0.03 eV (2.3%), a wider cell (where the site was the same) by 0.04 eV (2.8%), and more held layers by 0.11 eV (7.6%), where the percentages are of those energies' mean size.", "method": "Plane-wave PAW DFT in our DFT code. rev-vdW-DF2 made the structures and vibrations, from starts that learned potentials proposed, and r²SCAN+rVV10, optB88-vdW and RPBE are single points on those structures. optB88-vdW is close kin to rev-vdW-DF2, so their agreement shows little, and RPBE has no dispersion, so it binds large fragments too weakly. A star marks what is adsorbed. Each fragment is alone in its cell on a clean face, where a film that grows is crowded and rough. Energies are electronic, with no zero-point energy unless they say so. The slab is Al48Sc16, with its lowest 32 atoms held, in a cell of 1.16 nm² by 25 Å, with a dipole correction. Its k-mesh is 2×2 shifted for structures and 3×3 shifted for energies, which are extrapolated from a Gaussian smearing of 0.2 eV. Each energy had a search for lower electronic states. rev-vdW-DF2's also tested for a magnet, and the other methods have spin only where it found one. Wavenumbers are with the slab held still, so by the reduced mass the stretch of a bond to one of its atoms is too low, by up to about half where that atom is much the lighter. Reactants and products are each at their lowest found, and apart, from runs that aren't among those timed here. Free molecules and solids were relaxed in rev-vdW-DF2 too, in cells and meshes of their own, and each method has one cutoff for them and the slab. Atoms count as bonded within 1.22 times the sum of their covalent radii plus 0.1 Å, and hollows of different stacking aren't told apart.", "search": "The learned potential PET-MAD began 18 scans and 40 guesses with the bonds half made, and refined the lowest, which it also tried at 24 other places. Another learned potential climbed from 32 copies of the lowest tops. DFT tried 4 of the lowest paths, and a lower one may exist. Moves between sites and conformers are taken to be faster than the step. One calculator jumped between all these structures, which is the likely cause of any warning on its trajectory's energy.", "known_errors": ["Against 15 barriers of small molecules on Ru, Rh, Ir and NiAl, derived from measurements (three are those of functionals that match molecular beams, one of them RPBE), the mean absolute error was 0.41 eV (46% of the mean size) in rev-vdW-DF2, 0.50 (55%) in r²SCAN+rVV10, 0.35 (39%) in optB88-vdW and 0.16 (18%) in RPBE. On average rev-vdW-DF2 put the 7 from the gas 0.56 eV (77%) too low, the 5 splittings on the surface 0.29 eV (31%) too low and the 3 recombinations 0.28 eV (22%) too high. In rev-vdW-DF2, 29 differences between them of over 0.2 eV (0.87 on average) were 58% off, and 86% had the right sign. So rev-vdW-DF2 missed our pass mark (0.2 eV and 25%, with differences under 50% off and 85% right in sign). RPBE met it. Trends between faces are barely tested. No measured case had a halogen, a precursor or a large ligand, or was on Mo or a silicide.", "In all 26 whole reactions that were checked against tabulated enthalpies (of metal halides, carbonyls and RuO₄), all four methods put the way from the gaseous precursor to the film too far uphill, by a mean 1.6 to 1.9 eV a molecule (47% to 57% of the mean size). Their spread doesn't show this error, and how it's shared among the steps is unknown.", "A random 162 steps were searched again on PET-MAD alone, about three times as hard and from another seed. In rev-vdW-DF2 its top was over 0.1 eV lower (about 14% of a typical barrier) in 24, and that much higher in 11. Only 10 of the lower ones were converged saddles that lead to the products, and those were at most 0.5 eV lower.", "As a test of the program alone, VASP made r²SCAN+rVV10 single points on the same structures for 1099 steps of smaller fragments without spin. Its barriers differed from our DFT code's by a mean 0.004 eV (0.6% of their mean size), and by at most 0.03."], "outcome": "The top is a saddle that was converged on DFT's forces, with a negative curvature along its mode. DFT relaxations from its two sides gave the structures before and after it. Those could stop at 0.05 eV/Å, so either may be a shelf and no true minimum.", "top_above_the_reactants_eV": {"rev-vdW-DF2": 0.3, "r²SCAN+rVV10": 0.38, "optB88-vdW": 0.32, "RPBE": 0.36, "range": "0.08 eV, 24% of their mean size (0.08 eV without RPBE)"}, "top_above_the_free_molecule_eV": {"rev-vdW-DF2": -1.88, "r²SCAN+rVV10": -1.87, "optB88-vdW": -1.89, "RPBE": -0.83, "range": "1.06 eV, 66% of their mean size (0.02 eV without RPBE)", "signs": "agree"}, "reaction_energy_eV": {"rev-vdW-DF2": 0.02, "r²SCAN+rVV10": 0.02, "optB88-vdW": 0.03, "RPBE": 0.0, "range": "0.03 eV, of values near zero (0.01 eV without RPBE)", "signs": "too near zero to tell"}, "rates": {"about": "By transition-state theory, at kT/h over the highest in free energy of the top and the two sides, with no tunnelling, diffusion or count of equivalent paths. Where two fragments meet, a constant is per site, and is to be multiplied by both coverages. The adsorbate's atoms vibrate harmonically on a rigid slab, with imaginary modes and those under 50 cm⁻¹ raised to that, which understates the entropy of what is loosely bound.", "°C": [200, 300, 400], "forward": {"rev-vdW-DF2_zero_point_change_to_the_top_eV": -0.02, "rev-vdW-DF2_prefactor_over_the_top_at_300_°C_per_s": "4.5e+12", "log10_rate_constant_per_s": {"rev-vdW-DF2": [9.6, 10.2, 10.6], "r²SCAN+rVV10": [8.8, 9.5, 10.0], "optB88-vdW": [9.4, 10.0, 10.4], "RPBE": [8.9, 9.6, 10.1], "range": [0.8, 0.7, 0.6], "range_without_RPBE": [0.8, 0.7, 0.6]}}, "backward": {"rev-vdW-DF2_zero_point_change_to_the_top_eV": -0.01, "rev-vdW-DF2_prefactor_over_the_top_at_300_°C_per_s": "3.0e+12", "log10_rate_constant_per_s": {"rev-vdW-DF2": [9.6, 10.1, 10.5], "r²SCAN+rVV10": [8.8, 9.5, 9.9], "optB88-vdW": [9.4, 10.0, 10.4], "RPBE": [8.7, 9.4, 9.8], "range": [0.9, 0.7, 0.7], "range_without_RPBE": [0.8, 0.6, 0.6]}}, "from_the_gas": {"about": "Of an ideal gas that is trapped at every collision, and then either leaves or takes this step, on 15 sites a nm².", "collisions_per_site_and_s_at_10_Pa": [5400.0, 4900.0, 4500.0], "log10_chance_per_collision": {"rev-vdW-DF2": [0.0, 0.0, 0.0], "r²SCAN+rVV10": [0.0, 0.0, 0.0], "optB88-vdW": [0.0, 0.0, 0.0], "RPBE": [0.0, 0.0, 0.0], "range": [0.0, 0.0, 0.0], "range_without_RPBE": [0.0, 0.0, 0.0]}}}, "in_rev-vdW-DF2": {"apart": {"AlCl2I*": "Al to 2 Al and 1 Sc; Cl to 1 Sc; I to 1 Al and 1 Sc", "AlClI*": "Al to 2 Al and 1 Sc; I to 1 Sc", "Cl*": "Cl to 1 Al and 1 Sc"}, "along_the_path": {"before": {"eV_against_the_top_on_the_structures_mesh": -0.32, "parting_Al1–Cl2_Å": 2.24, "bonded": "Al to 2 Al and 1 Sc; Cl to 1 Sc; I to 1 Al and 1 Sc"}, "top": {"eV_against_the_top_on_the_structures_mesh": 0.0, "parting_Al1–Cl2_Å": 2.82, "bonded": "Al to 2 Al and 1 Sc; Cl to 1 Al and 1 Sc; I to 1 Sc"}, "after": {"eV_against_the_top_on_the_structures_mesh": -0.11, "parting_Al1–Cl2_Å": 3.77, "bonded": "Al to 2 Al and 1 Sc; Cl to 1 Al and 1 Sc; I to 1 Al and 1 Sc"}}, "at_the_top": {"bonds_to_the_slab_Å": {"Al1–Al(s)": [2.66, 2.87], "Al1–Sc(s)": [3.04], "Cl2–Al(s)": [2.56], "Cl2–Sc(s)": [2.59], "I4–Sc(s)": [3.04]}, "own_bonds_Å": {"Al1–Cl2": 2.82, "Al1–Cl3": 2.12, "Al1–I4": 2.75}, "bader_charge_e": -1.26, "bader_charges_e": {"Al1": 0.99, "Cl2": -0.8, "Cl3": -0.8, "I4": -0.65}, "work_function_eV": {"clean": 4.43, "with_it": 4.91}, "d_band_centre_of_the_bonded_atoms_when_clean_eV": 1.95, "largest_move_of_a_slab_atom_Å": 0.32, "wavenumbers_cm-1": "78i 24 43 51 65 79 84 106 136 214 230 497", "structure_Å": "Al1 0.00 0.00 2.08; Cl2 -1.50 2.39 2.05; Cl3 0.80 0.44 4.01; I4 -1.59 -2.18 2.60; Sc(s) -0.04 2.14 -0.08; Al(s) -1.55 -0.31 -0.31; Al(s) 1.54 -0.35 -0.06; Al(s) -3.02 2.11 0.00; Sc(s) -2.85 -2.84 -0.10"}}, "notes": ["No barrier was sought between the gas and its adsorbed state."], "run_times": ["a search for a fragment's poses with the learned potential PET-MAD (68 atoms): 387 s on 16 vCPUs (AMD EPYC).", "a search for a step's saddles with the learned potential PET-MAD (68 atoms): 806 s on 16 vCPUs (AMD EPYC).", "rev-vdW-DF2 search for a saddle and its ends in our DFT code, with the learned potential PET-MAD choosing the steps, 2 runs (68 atoms): 310 to 672 s each on 16 vCPUs (AMD EPYC).", "rev-vdW-DF2 relaxation of a slab in our DFT code (64 atoms): 17 s on 16 vCPUs (AMD EPYC).", "rev-vdW-DF2 single point on a slab in our DFT code, with a search for lower electronic states, 3 runs (64 to 68 atoms): 14 to 177 s each on 16 vCPUs (AMD EPYC).", "r²SCAN+rVV10 single point on a slab in our DFT code, with a search for lower electronic states, 2 runs (64 to 68 atoms): 59 to 98 s each on 16 vCPUs (AMD EPYC).", "optB88-vdW single point on a slab in our DFT code, with a search for lower electronic states, 2 runs (64 to 68 atoms): 23 to 35 s each on 16 vCPUs (AMD EPYC).", "RPBE single point on a slab in our DFT code, with a search for lower electronic states, 2 runs (64 to 68 atoms): 12 to 30 s each on 16 vCPUs (AMD EPYC).", "searches for saddles and their ends with a learned potential, and not DFT (68 atoms): 17 s on one shared H100.", "rev-vdW-DF2 force constants of an adsorbate by finite differences in our DFT code (68 atoms): 248 s on 16 vCPUs (AMD EPYC)."]}